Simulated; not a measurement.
{"formula": "Sr4MnN4", "space_group": "P-1", "property": "magnetic ordering temperature, exchange couplings and magnons", "method": {"name": "r²SCAN linear response, with a classical Monte Carlo", "program": "The DFT code and UppASD 6.0.2", "known_error": "On insulators it came within a fifth of the measured ordering temperature for 10 of 16 in our first test, but within a quarter for only 3 of 11 in a second, where it gave 0.5 to 5 times the measured one."}, "notes": ["The spins are turned slightly, with all the electrons free to relax, and the energy is mapped on E = −Σ J e·e over pairs of unit vectors, so a positive J favours parallel spins.", "The response is on a k-mesh of 48 points, with 372 empty bands and a smearing of 0.05 eV.", "The Curie–Weiss temperature is much rougher than an ordering temperature, and can have the wrong sign where couplings compete.", "A coupling's neighbours are the number of such pairs that an atom of its first site has, on average.", "With the same couplings, quantum spins S would have mean-field and Curie–Weiss temperatures (S + 1)/S times as large as these classical ones.", "For Cr, Mn, Fe and Ni, r²SCAN's couplings are about 1.1 to 1.7 times too strong (judging by Alaei et al., arXiv:2504.15764). Classical spins order too low, which partly hides that in the temperature.", "The remaining notes are on the crystal's structure and ground state.", "r²SCAN can choose the wrong magnetic order, or give one to a crystal that really has none."], "caution": "Some of these results are doubtful; see the notes after them.", "values": {"neel_temperature_K": null, "mean_field_temperature_K": 40, "curie_weiss_temperature_K": 12, "model_keeps_the_order": true, "magnon_bandwidth_meV": 22, "mean_spins_with_what_they_induce_μB": {"Mn": 1.78}, "chief_couplings": [{"pair": "Mn–Mn", "distance_Å": 5.0, "neighbours": 1, "spins": "opposed", "J_meV": -1.29}, {"pair": "Mn–Mn", "distance_Å": 5.28, "neighbours": 1, "spins": "parallel", "J_meV": -2.4}, {"pair": "Mn–Mn", "distance_Å": 5.52, "neighbours": 1, "spins": "parallel", "J_meV": 0.89}, {"pair": "Mn–Mn", "distance_Å": 6.5, "neighbours": 2, "spins": "parallel", "J_meV": 1.48}, {"pair": "Mn–Mn", "distance_Å": 6.75, "neighbours": 1, "spins": "parallel", "J_meV": 2.98}, {"pair": "Mn–Mn", "distance_Å": 7.12, "neighbours": 1, "spins": "parallel", "J_meV": 1.4}]}, "structure": {"cell": {"a": 6.16, "b": 6.501, "c": 9.274, "alpha": 108.36, "beta": 100, "gamma": 93.36}, "sites": [["Sr", "2i", 0.2333, 0.4786, 0.3633], ["Sr", "2i", 0.268, 0.3365, 0.8735], ["Sr", "2i", 0.2617, 0.9675, 0.0871], ["Sr", "2i", 0.2406, 0.0662, 0.4834], ["Mn", "2i", 0.2879, 0.7222, 0.7305], ["N", "2i", 0.0702, 0.8902, 0.7778], ["N", "2i", 0.1853, 0.4414, 0.6299], ["N", "2i", 0.4663, 0.7172, 0.9018], ["N", "2i", 0.4567, 0.8251, 0.6216]], "relaxed_in": "r²SCAN", "starting_structure": "a calculated one from the Materials Project"}, "ground_state": {"method": "r²SCAN", "program": "dft", "energy_above_hull_meV_per_atom": 78, "magnetic_order": "antiferromagnetic"}, "notes_on_the_results": {"notes": ["With all its spins parallel, the crystal lies 42 meV per spin above this order in r²SCAN, which is far more than in the model. So its spins don't follow the model, and none of these values can be relied on.", "In this calculation it is an insulator, with a gap of 0.41 eV. That is judged on a k-mesh, between whose points so narrow a gap may close.", "All of one atom's couplings add up to: Mn +10.3 meV. In such a sum each counts as positive where it favours this order. The model fades them out between 7 and 14 Å, and each sum is of the faded ones, though the chief couplings are given whole. Couplings that aren't listed change these sums markedly. In the model, parallel spins lie 3.6 meV per spin above this order, with the structure held.", "This order isn't quite stable in the model, but cooling it in UppASD finds nothing that is lower by a thousandth of its energy.", "In a classical Monte Carlo (UppASD) it orders at 29 K, against 40 K in mean field. In one direction the order has next to no stiffness, so the Monte Carlo's figure depends much on the shape of the sample that was simulated, and isn't given as a value.", "The magnons are from linear spin-wave theory without anisotropy, and long waves travel at 6.1 km/s in the fastest direction. The long waves' speed in the slowest direction couldn't be settled. But the long waves depend too much on distant couplings for that to be given as a value.", "In our tests this response put near neighbours' couplings up to about 4 meV too far in favour of the order that it started from. With couplings as weak as these, that can decide whether the order is stable, and raise its temperature and its magnons' energies and speeds.", "The remaining notes are on the crystal's structure and ground state.", "The crystal's relaxation moved far from the starting structure.", "Another structure of this formula, one from the Materials Project in space group Pnma, lies 32 meV per atom below the crystal.", "Without a U, the gap in r²SCAN of a compound with moments on an open d shell can be several times too narrow."]}, "run_times": {"this_property": ["r²SCAN single point (36 atoms, 24 k-points, spin-polarised, light settings): 15 s on 16 vCPUs (Intel Xeon).", "r²SCAN single point with exchange couplings (36 atoms, 48 k-points, spin-polarised): 42 min on 32 vCPUs (Intel Xeon).", "UppASD, classical Heisenberg Monte Carlo temperature scan with the model's ground state and spin waves (4 spins and 134 couplings per cell, supercells of some thousands of spins): 3.5 min on 16 vCPUs (Intel Xeon).", "Together these used 23 vCPU-hours."]}}